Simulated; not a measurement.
{"formula": "Ba2InSi", "space_group": "Amm2", "property": "relaxed structure and formation energy", "method": {"name": "r²SCAN", "program": "dft", "known_error": "On alloys and other crystals with few anions or none in our tests, it missed measured formation enthalpies by 0.05 eV per atom and volumes by 1.5% on average. Its competing phases and elements may have used any of our builds. Put on one zero, their energies agreed within 0.13 meV per atom in nine of ten, but about one magnetic run in fifty ended in another state."}, "notes": ["A learned potential took the relaxation's first steps, and DFT finished it. No distortion of lower symmetry was looked for, except any that an order of spins or orbitals brings, so the crystal may be unstable against one.", "The hull is built from a list of measured and predicted phases of these elements, in the same method. Most of those were relaxed by a learned potential and then loosely by DFT, which in a few left the potential's cell as it was.", "The states at the Fermi level are averaged over about 0.1 eV.", "A label such as Ba1 counts that element's sites, in the structure's order.", "The formation energy is relative to bcc Ba, tetragonal In and diamond Si.", "Our list of phases has no other structure of this formula, so none was compared."], "structure": {"cell": {"a": 7.649, "b": 5.102, "c": 15.13}, "sites": [["Ba", "2a", 0, 0, 0], ["Ba", "2a", 0, 0, 0.2624], ["Ba", "2b", 0.5, 0, 0.1151], ["Ba", "2b", 0.5, 0, 0.8226], ["In", "4c", 0.3116, 0, 0.4659], ["Si", "4c", 0.162, 0, 0.634]], "relaxed_in": "r²SCAN", "before_relaxation": {"source": "a calculated one from the Alexandria database", "space_group": "Amm2", "cell": {"a": 7.671, "b": 5.096, "c": 15.269}, "sites": [["Ba", "2a", 0, 0, 0], ["Ba", "2a", 0, 0, 0.2616], ["Ba", "2b", 0.5, 0, 0.1142], ["Ba", "2b", 0.5, 0, 0.8223], ["In", "4c", 0.3085, 0, 0.4644], ["Si", "4c", 0.1619, 0, 0.634]]}}, "values": {"formation_energy_eV_per_atom": -0.497, "energy_above_hull_meV_per_atom": 59, "cohesive_energy_eV_per_atom": 3.28, "band_gap_eV": 0.0, "states_at_fermi_level_per_eV_per_atom": 0.52, "unenhanced_sommerfeld_coefficient_mJ_per_K2_per_mol_of_atoms": 1.23, "density_g_per_cm3": 4.7, "volume_Å3_per_atom": 36.9, "magnetic_order": "none", "dimensions_of_bonding": 3, "is_polar": true, "nearest_neighbours_Å": {"Si–Si": 2.48, "In–Si": 2.79, "Ba–Si": 3.44, "Ba–In": 3.53}, "neighbours": {"Ba1": "4 Si at 3.49 Å, 4 In at 3.53 Å and 5 Ba (1 at 3.97, 2 at 4.20 and 2 at 4.41 Å)", "Ba2": "4 Si at 3.44 Å, 2 In at 3.89 Å and 5 Ba (1 at 3.97, 2 at 4.41 and 2 at 4.43 Å)", "Ba3": "4 Si at 3.64 Å, 4 In at 3.70 Å and 7 Ba (2 at 4.04, 2 at 4.20 and 3 at 4.43 Å)", "Ba4": "4 In at 3.65 Å, 2 Si at 3.85 Å and 2 Ba at 4.04 Å", "In": "1 Si at 2.79 Å, 1 In at 2.88 Å (Si–In–In 114°) and 7 Ba at 3.53 to 3.89 Å", "Si": "1 Si at 2.48 Å, 1 In at 2.79 Å (Si–Si–In 114°) and 7 Ba at 3.44 to 3.85 Å"}, "lowest_mixture_of_other_formulas": [{"formula": "BaIn", "space_group": "Cmcm", "share_of_atoms": 0.5, "formation_energy_eV_per_atom": -0.579, "structure_is_from": "the Materials Project"}, {"formula": "BaSi", "space_group": "Cmcm", "share_of_atoms": 0.5, "formation_energy_eV_per_atom": -0.531, "structure_is_from": "the Materials Project"}], "energy_above_that_mixture_meV_per_atom": 59}, "notes_on_the_results": {"notes": ["No lower state came from starting with parallel or opposed spins."]}, "run_times": {"relaxation_and_ground_state": ["The learned potential PET-MAD, first guess at the structure, which DFT may not use (8 atoms): 10 s on 4 vCPUs (Intel Xeon).", "r²SCAN single point, 8 runs (8 atoms): from 15 s (45 k-points, spin-polarised) to 42 s (120 k-points, spin-polarised, light settings) on 4 vCPUs (Intel Xeon), summing to 3.5 min.", "r²SCAN single point, 2 runs (16 atoms, 72 k-points, spin-polarised, light settings): 11 to 12 s each on 16 vCPUs (AMD EPYC).", "r²SCAN relaxation, 2 runs (8 atoms): 9 s (320 k-points, 4 steps) and 24 s (144 k-points, 8 steps) on 16 vCPUs.", "r²SCAN single point with band energies (8 atoms, 160 k-points, bands at 134 k-points): 11 s on 16 vCPUs (Intel Xeon).", "Together these used 33 vCPU-minutes."]}}